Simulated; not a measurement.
{"formula": "SrEu2SbI3", "space_group": "P4/mmm", "property": "Mössbauer parameters", "of": {"nucleus": "121Sb"}, "method": {"name": "r²SCAN+rVV10", "program": "dft", "known_error": "In our tests its isomer shifts missed 16 measured ones by 0.5 mm/s on average, and its quadrupole couplings missed 83 measured ones of various elements, three of them Sb's, by 10% in the median."}, "notes": ["The parameters are for atoms at rest. Velocities are for the γ ray of 37.13 keV. The coupling is eQVzz, for the ground level's tabulated quadrupole moment Q of −543 mb (Stone, IAEA, INDC(NDS)-0833, 2021).", "The hyperfine field rests on the calculated magnetic order, leaves out its orbital and dipolar parts, and isn't given as a value. At Sb in Pd₂MnSb it was 15% too large (Phys. Rev. C 13, OSTI 7362589).", "The isomer shift is against InSb, from the density at the nucleus by a straight line that is fitted to the measured shifts of 16 sites. In our tests that line put InSb itself at +0.47 mm/s, and not at zero. How well it ranks similar crystals hasn't been tested.", "Spin–orbit coupling is left out, which can move the gradients at and beside Eu, Sb and I. In our tests it moved some heavy elements' by next to nothing, and Bi's in Bi₂Se₃ by over half.", "The gradients are those of the magnetic state, whose order, uneven filling of the orbitals or slight distortion can give a site a gradient or an asymmetry that the structure's symmetry forbids.", "The remaining notes are on the crystal's structure and ground state.", "r²SCAN can make the volume of a compound of divalent Eu 5% too small."], "caution": "The crystal's structure or ground state is in some doubt; see the notes after the results.", "structure": {"cell": {"a": 6.545, "c": 6.572}, "sites": [["Sr", "1a", 0, 0, 0], ["Eu", "2e", 0, 0.5, 0.5], ["Sb", "1b", 0, 0, 0.5], ["I", "1d", 0.5, 0.5, 0.5], ["I", "2f", 0, 0.5, 0]], "relaxed_in": "r²SCAN+rVV10", "starting_structure": "a calculated one from the Open Quantum Materials Database"}, "values": {"sites": {"Sb": {"isomer_shift_mm_per_s": 1.5, "quadrupole_coupling_mm_per_s": -0.08, "Vzz_1e21_V_per_m2": 0.187, "asymmetry": 0, "Vzz_axis": "along c (towards a neighbouring Sr)", "contact_hyperfine_field_T": null}}}, "ground_state": {"method": "r²SCAN+rVV10", "program": "dft", "energy_above_hull_meV_per_atom": 18, "magnetic_order": "ferromagnetic", "kind_of_order_is_decided_in_this_method": false}, "notes_on_the_results": {"notes": ["At Sb the calculation gives a contact hyperfine field of −18.0 T, counted as positive along the crystal's net spin moment.", "By Löwdin's projections, Sb's valence shell holds 1.49 s and 4.10 p electrons, of which the p orbital along the axis of Vzz holds 1.38 electrons, and the two across it 1.36 each on average. These counts move charge from anions to cations, so they compare only between sites with like neighbours, and to about 0.03 electron. In our tests an imbalance of under 0.2 electron followed the gradient poorly. In a few test crystals an s electron was worth about −19 mm/s of shift, and a p electron +1.", "The remaining notes are on the crystal's structure and ground state.", "The magnetic order is undecided, since the lowest states are too close to rank with confidence.", "The gap depends on the order: in r²SCAN+rVV10 and on the same k-points, another state, with opposed spins and no net moment, has a gap of 0.36 eV.", "r²SCAN puts europium's filled 4f states too high, which often closes a gap, and then makes its magnetic order unreliable. In that functional the crystal's electrons nearly fill whole bands, so the real one may well be a semiconductor.", "Spin–orbit coupling takes the ground state's density of states at the Fermi level from 0.01 to 0.11 per eV per atom.", "r²SCAN+rVV10 can choose the wrong magnetic order in a metal."]}, "run_times": {"this_property": ["r²SCAN+rVV10 single point with electric field gradients, 2 runs (7 atoms, spin-polarised): 61 s (686 k-points) and 2.0 min (1,400 k-points) on 16 vCPUs (Intel Xeon).", "r²SCAN+rVV10 single point (7 atoms, 320 k-points, spin-polarised): 60 s on 16 vCPUs (Intel Xeon).", "Together these used 65 vCPU-minutes."]}}